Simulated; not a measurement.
{"formula": "ZrTiNb", "space_group": "Pm", "property": "Bader charges", "method": {"name": "r²SCAN, with Bader's analysis of the density", "program": "our DFT code", "known_error": "In our tests on over 100 crystals, our DFT code's and VASP's mean charges of an element differed by 0.01 e in the median, and by about 0.3 e at most, in perchlorates, where our DFT code's match a calculation with all the electrons."}, "notes": ["Sites are numbered by element in the order of the structure's list, and are given only where an element's atoms differ by 0.05 e or more.", "A Bader charge is not an oxidation state: in a salt it's usually smaller, and in an alloy it also counts how the atoms share the space.", "Our own script averages the atoms' charges, and gives any maximum of the density on a bond between two like atoms of a non-metal or metalloid to those atoms.", "Electrons between the atoms, as in an electride, count as an atom's unless the density has a maximum there.", "The remaining notes are on the crystal's structure and ground state.", "The crystal's structure is within 0.1 Å of space group Amm2.", "r²SCAN can give a metal moments that are too large, or that the real one lacks, and can choose the wrong order."], "caution": "The crystal's structure or ground state is in some doubt; see the notes after the results.", "structure": {"cell": {"a": 3.469, "b": 4.618, "c": 7.499, "beta": 103.3}, "sites": [["Zr", "1a", 0, 0, 0], ["Zr", "1b", 0.4749, 0.5, 0.945], ["Ti", "1a", 0.3179, 0, 0.645], ["Ti", "1b", 0.8024, 0.5, 0.6017], ["Nb", "1a", 0.6646, 0, 0.3367], ["Nb", "1b", 0.1507, 0.5, 0.3038]], "relaxed_in": "r²SCAN", "starting_structure": "a calculated one from the Materials Project"}, "values": {"mean_charges_e": {"Zr": 0.12, "Ti": 0.49, "Nb": -0.61}, "charges_of_unlike_sites_e": {"Zr1": 0.22, "Zr2": 0.02, "Ti1": 0.55, "Ti2": 0.43, "Nb1": -0.71, "Nb2": -0.5}, "mean_basin_volumes_Å3": {"Zr": 20.8, "Ti": 15.4, "Nb": 22.3}}, "ground_state": {"method": "r²SCAN", "program": "our DFT code", "energy_above_hull_meV_per_atom": 118, "magnetic_order": "antiferromagnetic"}, "notes_on_the_results": {"notes": ["The remaining notes are on the crystal's structure and ground state.", "The crystal's relaxation began in space group Fmm2 with 3 atoms in the primitive cell, and didn't keep that symmetry.", "Against the structure on which the magnetic orders were first compared, the lowest one's relaxation strains the crystal by up to 1.5% and shifts atoms by up to 0.23 Å."]}, "run_times": {"this_property": ["Our DFT code, r²SCAN single point with Bader charges (12 atoms, 1,152 k-points, spin-polarised): 2.7 min on 16 vCPUs (AMD EPYC)."]}}